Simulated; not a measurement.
{"material": "amorphous SiO₂/largely crystalline HfO₂ with an oxide layer of 75% Ce and 25% Al", "family": "dipole layers between amorphous silica and largely crystalline hafnia", "design": {"dopant": "Al", "codopant": "Ce", "share": 75}, "added_cations_1e14_per_cm2": {"Al": 1.81, "Ce": 5.44}, "method": "Learned potentials made this structure. NEP89 quenched the two films, and PET-MAD relaxed them, and then, with every mass set to 25 u, melted the middle of the stack at 5000 K, held it at 3200 K for 4.5 ps, cooled it to 1400 K in 9 ps and then to 100 K, and relaxed it. r²SCAN at 500 eV (PAW, Γ point, dipole correction) then relaxed it for up to 12 steps, towards 0.12 eV/Å. Atoms tagged 0 stayed where the potentials put them, and those tagged 2 moved as one body. The undoped stacks' and crystalline oxides' values were calculated beforehand in the DFT code, with the same PAW files. A threshold shift is the vacuum step of a blank, which is the same stack with a layer of HfO₂, less this stack's.", "check_against_measurements": "This method missed its check: for six elements, differences between mean shifts were 0.32 V off, where 0.25 was allowed and predicting no change gives 0.44. That supports a large change's direction, and not its size. The other quantities are unchecked. Measured with Al alone, in other stacks: +40 mV for each 10¹⁴/cm² (Suarez-Segovia et al., IEEE Electron Device Letters), and +0.12 V for 0.56 nm of its oxide (Zheng et al., IEEE Transactions on Electron Devices, 2022). No measured shift was compared for Ce.", "limits": "There is no silicon channel, gate metal or fixed charge, and the layer was put at the interface by hand. The potentials have no explicit long-range electrostatics. PET-MAD's energies favour large dipoles more than r²SCAN's do, so it probably exaggerates differences between layers. The slab's free faces can set its gap. The melt's height is fixed by an assumed volume for each oxide, which the added thickness mostly repeats.", "note": "This is one small glass. Its step scatters from glass to glass by 0.6 to 1.2 V, depending on the layer, so only the mean of many is a prediction. A state's shares are as the DFT code divides it among the atoms, and another division would give other shares.", "zero_of_the_shifts": "The blank only adds HfO₂ to HfO₂, which should shift nothing, yet its vacuum step lies 0.26 ± 0.05 V from that of the stack with no layer, for an unknown cause. So the zero of these shifts is unsure by about that much, and those from the blank were mostly more negative than the measured ones.", "threshold_shift_of_all_cells_V": {"mean": -0.369, "standard_error": 0.062, "cells": 121, "mean_from_the_stack_with_no_layer": -0.102}, "r2SCAN": {"vacuum_step_hafnia_less_silica_eV": 0.624, "slab_gap_eV": 0.405, "highest_filled_state_shares": {"Si": 0.0, "O": 0.95, "Hf": 0.04, "Ce": 0.0, "Al": 0.0}, "lowest_empty_state_shares": {"Si": 0.0, "O": 0.03, "Hf": 0.0, "Ce": 0.97, "Al": 0.0}, "threshold_shift_V": -1.864, "largest_force_left_eV_per_angstrom": 0.109, "dopants": {"Al": {"effective_coordination_number": 4.39, "oxygen_bond_angstrom": 1.802, "share_of_its_oxygens_on_Si": 0.11, "share_of_its_oxygens_on_Hf": 0.78}, "Ce": {"effective_coordination_number": 4.67, "oxygen_bond_angstrom": 2.194, "share_of_its_oxygens_on_Si": 0.28, "share_of_its_oxygens_on_Hf": 0.68}}, "Si_O_Si_bridges": 43, "oxygens_on_one_Si": 10, "O_O_bonds": 0}, "structure_from_the_learned_potentials": {"cell_angstrom": [10.5, 10.5, 29.0], "elements": "Si Si O O O O Si Si O Si Si Si O O Si O O O O O Si Si Si O Si Si O O Si Si O Si O O O O O Si Si O O O O O O O O O O O Si O Si O O O Si O O O Si O O O O O O O O Si Si O O O O O Hf Hf Hf O O O Hf O O O O O Hf O Hf O Hf O O O O Hf O O Hf O Hf Hf Hf O O Hf Hf O Hf O O O O O Hf O O O O O Hf Hf Hf O Hf O Hf O O O O O O Hf O O O O O Hf O Hf O O O Ce O O O O O Al Al Ce Ce O O O O Ce O Ce Ce O O", "tags": "11101110100010000010101010011111000100001110011001001010010111100110010111211111121212222121212112221222111211222212111221212112221111222222112111111111111111111111111", "positions_angstrom": [[10.475, 10.428, 10.663], [8.061, 1.113, 9.085], [1.573, 5.627, 9.385], [2.651, 1.291, 7.11], [4.602, 5.927, 14.449], [7.981, 8.984, 12.898], [2.28, 0.344, 12.404], [8.625, 1.405, 6.001], [9.93, 8.934, 11.042], [2.862, 2.906, 7.041], [1.826, 6.92, 8.394], [10.411, 3.842, 5.951], [5.082, 6.818, 11.998], [6.499, 3.457, 7.274], [7.624, 4.631, 7.318], [4.256, 3.054, 6.12], [7.015, 5.874, 6.494], [8.949, 10.359, 5.578], [9.738, 4.992, 13.549], [7.37, 8.236, 5.453], [5.058, 2.678, 16.064], [3.783, 0.12, 7.148], [2.743, 4.542, 9.704], [3.461, 9.398, 6.117], [8.488, 8.288, 11.552], [7.291, 8.768, 8.659], [8.755, 1.414, 7.644], [7.044, 5.243, 13.356], [8.452, 5.264, 12.617], [7.512, 3.998, 10.168], [5.611, 3.568, 14.798], [4.921, 5.35, 11.412], [2.096, 7.242, 5.248], [6.136, 8.044, 7.769], [7.091, 1.838, 5.515], [1.784, 4.096, 13.468], [9.135, 4.276, 6.864], [0.604, 6.722, 5.735], [6.324, 7.329, 6.305], [3.176, 3.6, 8.499], [7.367, 2.442, 9.712], [7.267, 9.482, 16.049], [6.19, 4.57, 10.821], [7.843, 4.937, 8.882], [9.776, 2.42, 5.369], [7.562, 8.2, 10.171], [1.923, 8.142, 9.442], [1.421, 3.504, 6.534], [3.222, 7.095, 7.57], [8.612, 4.204, 11.361], [3.409, 7.758, 6.092], [8.639, 8.682, 7.7], [6.016, 5.11, 14.61], [4.869, 7.239, 5.584], [3.015, 9.916, 11.211], [10.0, 7.893, 5.47], [8.78, 8.806, 6.051], [1.14, 10.486, 9.502], [7.026, 10.352, 8.907], [8.865, 0.662, 18.103], [2.825, 3.398, 12.464], [4.22, 4.198, 12.358], [2.096, 3.766, 10.979], [5.224, 0.85, 6.924], [3.758, 9.966, 8.609], [0.716, 0.582, 11.952], [3.962, 5.479, 10.1], [0.204, 5.249, 5.114], [0.657, 6.54, 7.352], [2.53, 9.644, 9.665], [5.748, 2.313, 6.402], [9.221, 0.775, 10.153], [3.861, 10.363, 17.76], [8.364, 3.971, 18.287], [7.933, 2.422, 23.88], [1.014, 2.497, 20.126], [7.481, 2.171, 18.56], [4.593, 4.341, 19.767], [4.989, 7.637, 19.797], [1.167, 2.269, 15.995], [8.981, 9.407, 19.952], [2.683, 5.926, 23.874], [10.019, 7.64, 19.818], [10.374, 2.425, 23.823], [8.985, 2.32, 20.06], [7.935, 5.92, 23.875], [2.676, 9.426, 23.878], [10.328, 7.677, 21.866], [9.079, 7.674, 23.453], [8.954, 5.951, 19.74], [6.492, 9.422, 22.353], [9.504, 5.682, 16.34], [9.08, 0.671, 23.455], [0.902, 5.822, 20.304], [7.605, 4.168, 22.063], [6.238, 7.891, 18.134], [6.216, 5.931, 20.228], [3.826, 0.673, 23.453], [5.078, 0.672, 21.868], [7.608, 0.669, 22.067], [2.148, 2.663, 18.066], [5.079, 7.671, 21.866], [3.826, 7.674, 23.45], [3.829, 4.174, 23.455], [10.251, 0.709, 19.709], [6.26, 0.417, 18.137], [6.214, 2.85, 17.179], [1.243, 5.926, 22.347], [7.647, 9.414, 18.401], [2.811, 4.66, 18.574], [6.493, 5.92, 22.352], [7.606, 7.673, 22.065], [5.078, 4.172, 21.87], [10.33, 0.673, 21.867], [1.267, 0.707, 18.254], [10.375, 5.926, 23.82], [5.257, 9.851, 16.174], [3.661, 6.038, 20.422], [6.198, 2.372, 20.124], [2.356, 7.677, 22.059], [2.358, 0.676, 22.062], [0.489, 3.861, 17.938], [6.492, 2.419, 22.353], [0.091, 7.399, 16.518], [1.24, 9.426, 22.348], [4.902, 1.168, 15.552], [4.827, 0.549, 19.623], [10.37, 9.426, 23.822], [1.243, 2.425, 22.35], [2.681, 2.426, 23.879], [1.611, 6.038, 15.969], [4.09, 8.134, 15.85], [2.01, 7.108, 12.755], [3.748, 2.333, 19.373], [5.117, 9.422, 23.82], [9.08, 4.17, 23.45], [5.123, 2.422, 23.827], [5.125, 5.926, 23.826], [7.928, 9.422, 23.886], [2.357, 4.175, 22.063], [3.714, 9.384, 20.058], [9.982, 4.083, 19.714], [10.329, 4.171, 21.865], [2.293, 9.31, 18.49], [5.334, 9.461, 14.089], [9.298, 0.5, 14.642], [5.256, 5.228, 18.08], [0.62, 0.158, 15.415], [2.994, 1.801, 12.515], [8.864, 6.704, 11.898], [9.015, 7.882, 17.871], [1.416, 9.068, 16.592], [2.304, 10.057, 13.791], [2.277, 6.203, 19.274], [8.354, 9.47, 14.603], [4.075, 8.075, 13.555], [0.848, 5.789, 12.104], [3.622, 3.29, 16.582], [6.294, 9.405, 20.192], [1.001, 9.417, 20.159], [6.626, 5.807, 15.922], [3.877, 6.015, 16.587], [9.811, 8.538, 15.097], [0.359, 4.223, 15.613], [7.495, 5.9, 17.922], [3.409, 7.423, 18.384], [1.008, 7.396, 18.455]]}, "structure_after_r2SCAN": {"cell_angstrom": [10.5, 10.5, 29.0], "elements": "Si Si O O O O Si Si O Si Si Si O O Si O O O O O Si Si Si O Si Si O O Si Si O Si O O O O O Si Si O O O O O O O O O O O Si O Si O O O Si O O O Si O O O O O O O O Si Si O O O O O Hf Hf Hf O O O Hf O O O O O Hf O Hf O Hf O O O O Hf O O Hf O Hf Hf Hf O O Hf Hf O Hf O O O O O Hf O O O O O Hf Hf Hf O Hf O Hf O O O O O O Hf O O O O O Hf O Hf O O O Ce O O O O O Al Al Ce Ce O O O O Ce O Ce Ce O O", "tags": "11101110100010000010101010011111000100001110011001001010010111100110010111211111121212222121212112221222111211222212111221212112221111222222112111111111111111111111111", "positions_angstrom": [[10.516, 10.413, 10.635], [8.082, 1.087, 9.088], [1.581, 5.621, 9.377], [2.651, 1.291, 7.11], [4.742, 5.734, 14.327], [8.148, 8.849, 12.851], [2.336, 0.274, 12.386], [8.625, 1.405, 6.001], [10.005, 8.896, 10.937], [2.862, 2.906, 7.041], [1.826, 6.92, 8.394], [10.411, 3.842, 5.951], [5.195, 6.763, 11.927], [6.499, 3.457, 7.274], [7.624, 4.631, 7.318], [4.256, 3.054, 6.12], [7.015, 5.874, 6.494], [8.949, 10.359, 5.578], [9.846, 4.893, 13.427], [7.37, 8.236, 5.453], [5.363, 2.504, 15.912], [3.783, 0.12, 7.148], [2.75, 4.544, 9.698], [3.461, 9.398, 6.117], [8.601, 8.207, 11.47], [7.291, 8.768, 8.659], [8.755, 1.414, 7.644], [7.165, 5.225, 13.202], [8.572, 5.199, 12.486], [7.523, 3.946, 10.126], [5.881, 3.405, 14.63], [4.965, 5.311, 11.357], [2.096, 7.242, 5.248], [6.136, 8.044, 7.769], [7.091, 1.838, 5.515], [1.861, 4.005, 13.432], [9.135, 4.276, 6.864], [0.604, 6.722, 5.735], [6.324, 7.329, 6.305], [3.176, 3.6, 8.499], [7.363, 2.405, 9.669], [7.519, 9.219, 15.967], [6.183, 4.474, 10.752], [7.843, 4.937, 8.882], [9.776, 2.42, 5.369], [7.608, 8.167, 10.143], [1.916, 8.142, 9.426], [1.421, 3.504, 6.534], [3.222, 7.095, 7.57], [8.671, 4.115, 11.264], [3.409, 7.758, 6.092], [8.639, 8.682, 7.7], [6.187, 4.976, 14.475], [4.869, 7.239, 5.584], [3.045, 9.882, 11.17], [10.0, 7.893, 5.47], [8.78, 8.806, 6.051], [1.163, 10.499, 9.459], [7.026, 10.352, 8.907], [9.145, 0.369, 17.936], [2.89, 3.32, 12.406], [4.257, 4.148, 12.281], [2.116, 3.738, 10.958], [5.224, 0.85, 6.924], [3.758, 9.966, 8.609], [0.773, 0.528, 11.931], [3.97, 5.484, 10.074], [0.204, 5.249, 5.114], [0.657, 6.54, 7.352], [2.534, 9.636, 9.646], [5.748, 2.313, 6.402], [9.248, 0.76, 10.148], [4.105, 10.146, 17.615], [8.68, 3.676, 18.125], [8.216, 2.12, 23.721], [1.291, 2.206, 19.936], [7.765, 1.892, 18.398], [4.858, 4.05, 19.634], [5.254, 7.344, 19.653], [1.459, 2.058, 15.893], [9.257, 9.132, 19.813], [2.966, 5.624, 23.714], [10.293, 7.354, 19.674], [10.657, 2.122, 23.664], [9.252, 2.021, 19.905], [8.218, 5.618, 23.716], [2.959, 9.123, 23.718], [10.611, 7.375, 21.707], [9.362, 7.371, 23.293], [9.221, 5.669, 19.588], [6.775, 9.119, 22.193], [9.678, 5.449, 16.209], [9.363, 0.368, 23.296], [1.168, 5.519, 20.146], [7.888, 3.866, 21.904], [6.525, 7.586, 18.026], [6.492, 5.613, 20.058], [4.109, 0.37, 23.294], [5.361, 0.369, 21.709], [7.89, 0.367, 21.907], [2.426, 2.391, 17.932], [5.362, 7.368, 21.707], [4.109, 7.372, 23.29], [4.112, 3.871, 23.295], [10.511, 0.413, 19.556], [6.522, 0.153, 17.972], [6.531, 2.654, 17.016], [1.526, 5.624, 22.187], [7.913, 9.128, 18.279], [3.064, 4.373, 18.431], [6.776, 5.618, 22.192], [7.889, 7.371, 21.905], [5.361, 3.87, 21.71], [10.613, 0.37, 21.708], [1.503, 0.413, 18.051], [10.658, 5.623, 23.661], [5.529, 9.688, 16.082], [3.927, 5.747, 20.273], [6.473, 2.086, 19.954], [2.639, 7.375, 21.899], [2.64, 0.374, 21.902], [0.765, 3.623, 17.8], [6.774, 2.116, 22.194], [0.323, 7.153, 16.384], [1.523, 9.124, 22.188], [5.208, 0.993, 15.416], [5.109, 0.275, 19.491], [10.653, 9.124, 23.663], [1.526, 2.123, 22.19], [2.964, 2.123, 23.719], [1.783, 5.77, 15.792], [4.38, 7.945, 15.763], [2.172, 7.074, 12.652], [4.022, 2.052, 19.216], [5.4, 9.119, 23.661], [9.362, 3.868, 23.291], [5.406, 2.119, 23.667], [5.408, 5.623, 23.667], [8.211, 9.12, 23.726], [2.64, 3.873, 21.904], [3.992, 9.096, 19.887], [10.244, 3.803, 19.585], [10.612, 3.869, 21.705], [2.571, 9.03, 18.345], [5.537, 9.355, 13.991], [9.512, 0.31, 14.653], [5.494, 4.956, 17.945], [0.827, -0.038, 15.472], [3.057, 1.734, 12.46], [9.032, 6.619, 11.756], [9.285, 7.616, 17.74], [1.676, 8.757, 16.456], [2.413, 9.968, 13.75], [2.542, 5.912, 19.138], [8.6, 9.265, 14.542], [4.242, 7.974, 13.56], [0.978, 5.734, 12.187], [3.921, 3.089, 16.429], [6.566, 9.134, 20.031], [1.28, 9.128, 19.985], [6.784, 5.653, 15.79], [4.114, 5.74, 16.483], [10.043, 8.285, 14.948], [0.496, 3.955, 15.589], [7.731, 5.608, 17.804], [3.672, 7.132, 18.24], [1.281, 7.083, 18.302]]}, "run_times": ["melt and quench of 2 cells with the learned potential PET-MAD, 64 runs (167 atoms): 2,063 to 5,557 s each on 4 vCPUs (AMD EPYC, Intel Xeon).", "r²SCAN relaxation, 128 runs (167 atoms): 404 to 10,695 s each on 16 vCPUs (AMD EPYC, Intel Xeon).", "HSE06 single point, 3 runs (167 atoms): 471 to 1,102 s each on 16 vCPUs (AMD EPYC, Intel Xeon)."]}